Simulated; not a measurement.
{"formula": "Rh2SiSb", "space_group": "P2_1/m", "property": "Bader charges", "method": {"name": "r²SCAN, with Bader's analysis of the density", "program": "our DFT code", "known_error": "In our tests on over 100 crystals, our DFT code's and VASP's mean charges of an element differed by 0.01 e in the median, and by about 0.3 e at most, in perchlorates, where our DFT code's match a calculation with all the electrons."}, "notes": ["Sites are numbered by element in the order of the structure's list, and are given only where an element's atoms differ by 0.05 e or more.", "A Bader charge is not an oxidation state: in a salt it's usually smaller, and in an alloy it also counts how the atoms share the space.", "Our own script averages the atoms' charges, and gives any maximum of the density on a bond between two like atoms of a non-metal or metalloid to those atoms.", "Electrons between the atoms, as in an electride, count as an atom's unless the density has a maximum there.", "The values leave out spin–orbit coupling."], "structure": {"cell": {"a": 5.585, "b": 3.671, "c": 6.391, "beta": 89.92}, "sites": [["Rh", "2e", 0.0061, 0.25, 0.2657], ["Rh", "2e", 0.4964, 0.25, 0.1802], ["Si", "2e", 0.8072, 0.25, 0.9246], ["Sb", "2e", 0.2985, 0.25, 0.5871]], "relaxed_in": "r²SCAN", "starting_structure": "a calculated one from the Open Quantum Materials Database"}, "values": {"mean_charges_e": {"Rh": -0.66, "Si": 0.84, "Sb": 0.47}, "charges_of_unlike_sites_e": {"Rh1": -0.78, "Rh2": -0.54}, "mean_basin_volumes_Å3": {"Rh": 17.4, "Si": 11.8, "Sb": 18.9}}, "ground_state": {"method": "r²SCAN", "program": "our DFT code", "energy_above_hull_meV_per_atom": 73, "magnetic_order": "none"}, "run_times": {"this_property": ["Our DFT code, r²SCAN single point with Bader charges (8 atoms, 672 k-points): 13 s on 16 vCPUs (AMD EPYC)."]}}